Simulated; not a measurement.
{"property": "how strain changes a hop's barrier", "host": "polar orthorhombic HfO2", "formula": "HfO2", "defect": "an interstitial H", "symbol": "H_i", "method": "Plane-wave PAW DFT, in a supercell of 144 sites with one k-point away from Γ, Gaussian smearing of 0.01 eV and no symmetry, at 0 K and without vibrations, dispersion or spin–orbit coupling. The starts are the lowest form and the highest saddle of the lowest path for long-range travel that a search with elastic bands had found in r²SCAN, without strain and with an older build. r²SCAN relaxed the atoms to 0.005 eV/Å without strain, and to 0.01 at each strain of the series. The saddle, to twice those forces, came from a minimum-mode search that tested its curvature and order once but not its ends, and was mostly followed by relaxations across that mode and our own Newton steps along it. HSE06 and PBEsol each moved the atoms again, without strain. Each method has its own lattice and elastic constants, and its cutoff's middle is 570 eV in r²SCAN, 510 eV in HSE06 and 510 eV in PBEsol. Each relaxed cell was searched for lower electronic states. A strained one starts from the unstrained structure and magnetic order, so another form may come lower under strain. Dipoles come from the stress less the perfect supercell's, averaged over the defect's own symmetry. Charged formation energies have Kumagai and Oba's correction, with r²SCAN's static permittivity and its slope in the strain. Their dipoles take the band edge's own slope, in place of the program's estimated offset. A barrier is a plain difference of energies.", "known_error": "This kind missed its check against measurements. The main methods missed five measured migration volumes, all small, by 93% of their mean size on average. Only one was in a host with a gap, germanium, where r²SCAN has the right sign but over twice the size. No saddle's anisotropy was checked. A migration volume can depend on the supercell's size, mostly in oxides and Ge. In r²SCAN a larger supercell changed 13 of 77 migration volumes by over 10% and 0.5 Å³, with a median of 19% among those. Ten of them were among the 32 in oxides, and two among the five in Ge.", "definitions": "Strain and stress are positive in tension. The conventional cell's a lies along x and its b in the plane of x and y, and tensors are listed as xx, yy, zz, yz, xz and xy. The elastic dipole is minus the formation energy's slope in the strain, with the atoms' chemical potentials fixed. The relaxation volume is that energy's slope in the pressure, where 1 Å³ is 6.24 meV/GPa. It's the crystal's change of volume at a fixed number of sites. An atom's listed neighbours are only its nearest, and may leave out bonds that are over about a tenth longer. A charged defect's values depend on where its electrons go, and have the Fermi level tied to the valence band's top unless they name the conduction band. Where a strain splits either edge, dipoles and slopes take its mean. The barrier is the saddle's energy over the lowest form's, which needn't lie beside it, and leaves out the defect's formation. The migration dipole is the saddle's less the mean over the lowest form's orientations, and a positive migration volume means that pressure raises the barrier. Under biaxial strain the crystal is a film on the named plane with a free face, and under uniaxial stress a bar along the named direction with free sides, both by linear elasticity.", "notes": ["This charge needn't be the stable one at a given Fermi level.", "Without strain, one such path runs only along one line, or any equivalent one, and the search found none as low that spreads further."], "host_crystal": {"space_group": "Pca2_1", "a_b_c_Å": {"r²SCAN": [5.246, 5.03, 5.059], "HSE06": [5.245, 5.034, 5.061], "PBEsol": [5.228, 5.018, 5.042]}, "volume_per_atom_Å3": {"r²SCAN": 11.12, "HSE06": 11.14, "PBEsol": 11.02}, "bulk_modulus_GPa": {"r²SCAN": 223, "HSE06": 222, "PBEsol": 222}, "elastic_constants_in_r²SCAN_GPa": {"C11": 391, "C12": 149, "C13": 112, "C22": 419, "C23": 134, "C33": 411, "C44": 98, "C55": 94, "C66": 138}, "band_gap_eV": {"r²SCAN": 4.94, "HSE06": 6.09, "PBEsol": 4.34}, "gap_under_pressure_meV_per_GPa": {"r²SCAN": 11.1, "HSE06": 8.8, "PBEsol": 11.4}}, "lowest_form": {"charge": -1, "net_spin_μB": 0, "structure_in_r²SCAN": {"point_group_within_0.1_Å": "1", "in_words": "One H lies between the sites, with 2 Hf at 1.94 to 2.00 Å, 4 O at 2.10 to 2.29 Å and 1 Hf at 2.55 Å. One O has 2 Hf at 2.06 to 2.10 Å, 1 H at 2.10 Å, 1 Hf at 2.26 Å and 1 Hf at 2.54 Å, and lies 0.58 Å from a site of O, which in the perfect crystal has 3 neighbours at a mean 2.10 Å.", "nearest_atoms_Å": ["O 0.27 0.59 -0.82", "H -0.27 -0.59 0.82", "Hf -0.45 -0.76 2.74", "Hf 1.67 -0.71 0.38", "Hf -0.80 1.95 0.30", "Hf -0.46 -0.71 -2.29", "O 0.68 -2.33 1.64", "O 1.34 0.23 2.21", "O -2.09 -1.77 1.58", "Hf 2.06 1.86 -2.12", "Hf -0.81 -3.03 0.31"]}, "Bader_charges_and_volumes_in_r²SCAN": "H -0.54 e and 5.3 Å³; O -1.36 e and 11.2 Å³; the perfect host's Hf +2.74 e and 9.8 Å³; the perfect host's O -1.37 e and 11.8 Å³", "elastic_dipole_eV": {"r²SCAN": [0.1, 7.5, 7.6, 1.4, 2.3, -0.6], "HSE06": [-0.2, 7.3, 7.2, 1.4, 2.3, -0.8], "PBEsol": [0.1, 6.9, 7.6, 1.3, 2.3, -0.6]}, "relaxation_volume_Å3": {"r²SCAN": 3.5, "HSE06": 3.3, "PBEsol": 3.6}, "relaxation_volume_with_the_Fermi_level_at_the_conduction_band_Å3": {"r²SCAN": 1.7, "HSE06": 1.9, "PBEsol": 1.7}}, "saddle": {"charge": -1, "net_spin_μB": 0, "structure_in_r²SCAN": {"point_group_within_0.1_Å": "1", "in_words": "One H lies between the sites, with 3 Hf at 1.95 to 2.10 Å and 3 O at 2.07 to 2.17 Å. One O has 2 Hf at 2.03 to 2.07 Å, 1 H at 2.12 Å and 1 Hf at 2.38 Å, and lies 0.94 Å from a site of O, which in the perfect crystal has 3 neighbours at a mean 2.10 Å. The host's other largest moves are O by 0.44 Å.", "nearest_atoms_Å": ["O 0.57 0.12 0.88", "H -0.57 -0.12 -0.88", "Hf 0.77 0.91 -1.87", "Hf 1.24 -1.79 0.83", "Hf -1.36 0.84 0.75", "O -0.81 -0.27 -2.93", "Hf -1.69 -1.68 -1.75", "O -2.31 -0.87 0.18", "Hf 0.82 0.83 3.14"]}, "Bader_charges_and_volumes_in_r²SCAN": "H -0.58 e and 5.8 Å³; O -1.33 e and 11.4 Å³", "elastic_dipole_eV": {"r²SCAN": [-2.0, -1.7, 9.2, -9.0, 0.4, -1.0], "HSE06": [-2.0, -1.5, 8.9, -9.1, 0.3, -1.1], "PBEsol": [-1.4, -1.5, 8.1, -8.5, 0.4, -0.8]}, "relaxation_volume_Å3": {"r²SCAN": 1.4, "HSE06": 1.4, "PBEsol": 1.5}, "relaxation_volume_with_the_Fermi_level_at_the_conduction_band_Å3": {"r²SCAN": -0.3, "HSE06": -0.1, "PBEsol": -0.4}}, "hop": {"largest_moves_between_its_ends": "H by (-1.7, 1.5, -0.4) Å and O by (-0.1, -0.3, -1.0) Å", "barrier_eV": {"r²SCAN": 0.81, "HSE06": 0.87, "PBEsol": 0.77}, "migration_dipole_eV": {"r²SCAN": [-2.0, -9.2, 1.6, -9.0, 0.4, -1.0], "HSE06": [-1.8, -8.8, 1.6, -9.1, 0.3, -1.1], "PBEsol": [-1.5, -8.4, 0.5, -8.5, 0.4, -0.8]}, "migration_volume_Å3": {"r²SCAN": -2.1, "HSE06": -1.9, "PBEsol": -2.1}, "slopes_of_the_barrier": {"meV_per_%_of_biaxial_strain": {"(0 0 1)": {"r²SCAN": 122, "HSE06": 116, "PBEsol": 102}}, "meV_per_%_of_strain_under_uniaxial_stress": {"[1 0 0]": {"r²SCAN": -5, "HSE06": -5, "PBEsol": -11}}}, "classical_rates_with_an_assumed_prefactor_of_1e13_per_s": {"at_400_°C": {"log10_of_hops_per_s": {"r²SCAN": 6.9, "HSE06": 6.5, "PBEsol": 7.3}, "factor_at_1_GPa_of_pressure": {"r²SCAN": 1.2, "HSE06": 1.2, "PBEsol": 1.3}, "range_of_the_methods_in_decades": 0.8}}}, "agreement_of_the_methods": "Each of the defect's volumes and slopes has 3 methods. Of the 6 that aren't close to zero, they agree on every sign, and their range is a median 9% of the largest size.", "series_in_r²SCAN": {"hydrostatic_pressure": {"volume_change_%": [-1.5, 0.0, 1.5], "pressure_GPa": [3.49, 0.0, -3.19], "lowest_form": {"mean_distance_from_H_to_its_2_nearest_Hf_Å": [1.962, 1.965, 1.97]}, "saddle": {"mean_distance_from_H_to_its_3_nearest_Hf_Å": [2.028, 2.036, 2.043]}, "barrier_eV": [0.766, 0.812, 0.853]}, "biaxial_strain_on_(0 0 1)": {"strain_%": [-2.0, -1.0, 0.0, 1.0, 2.0], "stress_GPa": [-10.48, -5.03, 0.0, 4.53, 8.4], "volume_change_per_unit_strain": 1.4, "lowest_form": {"mean_distance_from_H_to_its_2_nearest_Hf_Å": [2.011, 1.977, 1.965, 1.961, 1.96]}, "saddle": {"mean_distance_from_H_to_its_3_nearest_Hf_Å": [2.016, 2.026, 2.036, 2.048, 2.058]}, "barrier_eV": [0.587, 0.692, 0.812, 0.933, 1.05]}, "uniaxial_stress_along_[1 0 0]": {"strain_%": [-1.0, 0.0, 1.0], "stress_GPa": [-3.38, 0.0, 3.15], "volume_change_per_unit_strain": 0.52, "lowest_form": {"mean_distance_from_H_to_its_2_nearest_Hf_Å": [1.962, 1.965, 1.97]}, "saddle": {"mean_distance_from_H_to_its_3_nearest_Hf_Å": [2.035, 2.036, 2.035]}, "barrier_eV": [0.817, 0.812, 0.808]}}, "run_times": ["r²SCAN relaxation and search for lower states of the perfect supercell, in the DFT code (144 atoms): 171 s on 16 vCPUs (AMD EPYC).", "r²SCAN relaxation and search for lower states, in the DFT code (145 atoms): 184 s on 16 vCPUs (AMD EPYC).", "r²SCAN relaxations and searches for lower states under strain of the perfect supercell, in the DFT code, 3 runs (144 atoms): 252 to 462 s each on 16 vCPUs (AMD EPYC).", "r²SCAN relaxations and searches for lower states under strain, in the DFT code (145 atoms): 1,500 s on 16 vCPUs (AMD EPYC).", "r²SCAN saddle search and search for lower states, in the DFT code (145 atoms): 728 s on 16 vCPUs (AMD EPYC).", "r²SCAN saddle searches and searches for lower states under strain, in the DFT code (145 atoms): 1,631 s on 16 vCPUs (AMD EPYC).", "HSE06 relaxation and search for lower states of the perfect supercell, in the DFT code (144 atoms): 43 s on one H200.", "HSE06 relaxation and search for lower states, in the DFT code (145 atoms): 47 s on one H200.", "HSE06 saddle search and search for lower states, in the DFT code (145 atoms): 41 s on one H200.", "PBEsol relaxation and search for lower states of the perfect supercell, in the DFT code (144 atoms): 105 s on 8 vCPUs (AMD EPYC).", "PBEsol relaxation and search for lower states, in the DFT code (145 atoms): 227 s on 8 vCPUs (AMD EPYC).", "PBEsol saddle search and search for lower states, in the DFT code (145 atoms): 208 s on 8 vCPUs (AMD EPYC)."]}